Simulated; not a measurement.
{"formula": "TiSbS3", "space_group": "Pnma", "property": "magnetic moments under pressure", "method": {"name": "r²SCAN+rVV10, from cells of slightly less and more volume with the shape and atoms relaxed, at 0 K", "program": "dft", "known_error": "In our tests of r²SCAN on three strongly magnetic metals, the net moment's fall with pressure was within 12% of the measured one in two of them, but three times too small in YFe₂, and in 29 crystals whose d ln m/d ln V was 1 or more, another meta-GGA found no magnetic order in half, and typically differed by a factor of two in the rest."}, "notes": ["Its molecules, chains or layers are only weakly bound to one another, so the modulus, and any slope per GPa, is rough.", "The values leave out spin–orbit coupling.", "The remaining notes are on the crystal's structure and ground state.", "Without a U, r²SCAN+rVV10 can turn an insulating sulfide or selenide with moments into a metal, as r²SCAN did GaV₄S₈ in our tests, though most such metals had no gap in HSE06 either.", "r²SCAN+rVV10 can give a metal moments that are too large, or that the real one lacks, and can choose the wrong order."], "caution": "The crystal's structure or ground state is in some doubt; see the notes after the results.", "values": {"log_moment_slope_with_log_volume": 0.3, "hydrostatic_bulk_modulus_GPa": 37.5}, "structure": {"cell": {"a": 8.717, "b": 3.618, "c": 13.454}, "sites": [["Ti", "4c", 0.1349, 0.25, 0.0412], ["Sb", "4c", 0.0299, 0.25, 0.6545], ["S", "4c", 0.0112, 0.25, 0.8835], ["S", "4c", 0.1727, 0.25, 0.4905], ["S", "4c", 0.286, 0.25, 0.2049]], "relaxed_in": "r²SCAN+rVV10", "starting_structure": "a calculated one from the Alexandria database"}, "ground_state": {"method": "r²SCAN+rVV10", "program": "dft", "energy_above_hull_meV_per_atom": 33, "magnetic_order": "ferromagnetic", "kind_of_order_is_decided_in_this_method": false}, "notes_on_the_results": {"notes": ["With 2% less and more volume (steps of 0.02 in ln V), and the shape and atoms relaxed, in the same magnetic order, the pressure changes by +0.83 and −0.68 GPa, which is a bulk modulus of 37.5 GPa. Each 1% of volume changes a by 0.39%, b by 0.15% and c by 0.47%.", "The integral of the spin density's size, which is 0.24 μB per atom, changes by −0.59% when squeezed and by +0.62% when stretched, so d ln m/d ln V is 0.30. The net moment doesn't change.", "The remaining notes are on the crystal's structure and ground state.", "The magnetic order is undecided, since the lowest states are too close to rank with confidence."]}, "run_times": {"this_property": ["r²SCAN+rVV10 relaxation in a fixed cell, 8 runs (20 atoms, 216 k-points, spin-polarised): from 42 s (2 steps) to 1.7 min (6 steps) on 16 vCPUs (AMD EPYC), summing to 8.8 min."]}}